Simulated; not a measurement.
{"formula": "Co2Ni9Zn", "space_group": "P4/mmm", "property": "relaxed structure and formation energy", "method": {"name": "r²SCAN", "program": "dft", "known_error": "On magnetic metals in our tests, it missed measured formation enthalpies by 0.08 eV per atom and volumes by 2% on average. Its competing phases and elements may have used any of our builds. Put on one zero, their energies agreed within 0.13 meV per atom in nine of ten, but about one magnetic run in fifty ended in another state."}, "notes": ["A learned potential took the relaxation's first steps, and DFT finished it. No distortion of lower symmetry was looked for, except any that an order of spins or orbitals brings, so the crystal may be unstable against one.", "The hull is built from a list of measured and predicted phases of these elements, in the same method. Most of those were relaxed by a learned potential and then loosely by DFT, which in a few left the potential's cell as it was.", "In our tests the cohesive energies of 22 transition metals missed by 0.4 eV per atom on average, and a compound carries its elements' errors in proportion.", "The states at the Fermi level are averaged over about 0.1 eV.", "A label such as Ni1 counts that element's sites, in the structure's order.", "The formation energy is relative to ferromagnetic fcc Co (lower in r²SCAN than its usual form), ferromagnetic fcc Ni and hcp Zn.", "Our list of phases has no other structure of this formula, so none was compared.", "r²SCAN puts the magnetic metals Cr, Fe and Co too low in energy beside many of their compounds, so one that has been made can seem unstable, most of all where that element is among its competing phases. In our tests, the formation energies of CoSb, Co₂P, Zr₂Co, HfCo₂, FeGe, FeSi and Cr₃Si lay about 0.1 to 0.2 eV per atom above measured ones, but those of Pt's alloys with Cr or Fe (CrPt₃, FePt, FePt₃ and Fe₃Pt) lay about as far below.", "r²SCAN can give a metal moments that are too large, or that the real one lacks, and can choose the wrong order."], "structure": {"cell": {"a": 3.488, "c": 10.589}, "sites": [["Co", "2g", 0, 0, 0.3319], ["Ni", "1c", 0.5, 0.5, 0], ["Ni", "2e", 0, 0.5, 0.5], ["Ni", "2h", 0.5, 0.5, 0.3355], ["Ni", "4i", 0, 0.5, 0.1708], ["Zn", "1a", 0, 0, 0]], "relaxed_in": "r²SCAN", "before_relaxation": {"source": "a calculated one from the Alexandria database", "space_group": "P4/mmm", "cell": {"a": 3.532, "c": 10.602}, "sites": [["Co", "2g", 0, 0, 0.333], ["Ni", "1c", 0.5, 0.5, 0], ["Ni", "2e", 0, 0.5, 0.5], ["Ni", "2h", 0.5, 0.5, 0.336], ["Ni", "4i", 0, 0.5, 0.1723], ["Zn", "1a", 0, 0, 0]]}}, "values": {"formation_energy_eV_per_atom": -0.039, "energy_above_hull_meV_per_atom": 12, "cohesive_energy_eV_per_atom": 4.44, "band_gap_eV": 0.0, "states_at_fermi_level_per_eV_per_atom": 0.75, "unenhanced_sommerfeld_coefficient_mJ_per_K2_per_mol_of_atoms": 1.76, "density_g_per_cm3": 9.17, "volume_Å3_per_atom": 10.74, "magnetic_order": "ferromagnetic", "kind_of_order_is_decided_in_this_method": true, "net_moment_μB_per_formula_unit": 9.8, "dimensions_of_bonding": 3, "is_polar": false, "nearest_neighbours_Å": {"Co–Ni": 2.44, "Ni–Ni": 2.47, "Ni–Zn": 2.47}, "neighbours": {"Co": "12 Ni (4 at 2.44, 4 at 2.47 and 4 at 2.49 Å) [cuboctahedron]", "Ni1": "4 Zn at 2.47 Å and 8 Ni at 2.51 Å [cuboctahedron]", "Ni2": "8 Ni at 2.47 Å and 4 Co at 2.49 Å [cuboctahedron]", "Ni3": "8 Ni at 2.47 Å and 4 Co at 2.47 Å [cuboctahedron]", "Ni4": "2 Co at 2.44 Å, 8 Ni (6 at 2.47 and 2 at 2.51 Å) and 2 Zn at 2.51 Å [cuboctahedron]", "Zn": "12 Ni (4 at 2.47 and 8 at 2.51 Å) [cuboctahedron]"}, "shortest_distances_of_other_pairs_Å": {"Co–Co": 3.49, "Zn–Zn": 3.49, "Co–Zn": 3.51}, "lowest_mixture_of_other_formulas": [{"formula": "CoNi8", "space_group": "I4/mmm", "share_of_atoms": 0.643, "formation_energy_eV_per_atom": -0.007, "structure_is_from": "Alexandria"}, {"formula": "CoNi", "space_group": "Pmma", "share_of_atoms": 0.191, "formation_energy_eV_per_atom": -0.024, "structure_is_from": "our own calculations"}, {"formula": "NiZn", "space_group": "P4/mmm", "share_of_atoms": 0.167, "formation_energy_eV_per_atom": -0.254, "structure_is_from": "the Materials Project"}], "energy_above_that_mixture_meV_per_atom": 12}, "notes_on_the_results": {"notes": ["The relaxed crystal is itself among the listed phases, one from Alexandria."]}, "run_times": {"relaxation_and_ground_state": ["The learned potential PET-OMat, first guess at the structure, which DFT may not use (12 atoms): 10 s on 4 vCPUs (AMD EPYC).", "r²SCAN single point, 8 runs (12 atoms): from 10 s (256 k-points, light settings) to 34 s (256 k-points, spin-polarised, light settings) on 4 vCPUs (AMD EPYC), summing to 2.9 min.", "r²SCAN single point, 9 runs (spin-polarised): from 16 s (24 atoms, 128 k-points, light settings) to 66 s (24 atoms, 392 k-points) on 16 vCPUs (AMD EPYC), summing to 4.0 min.", "r²SCAN relaxation, 3 runs (spin-polarised, 5 steps): from 18 s (12 atoms, 288 k-points) to 39 s (24 atoms, 144 k-points) on 16 vCPUs (AMD EPYC), summing to 95 s.", "r²SCAN single point, 2 runs (12 atoms, 256 k-points, spin-polarised, light settings): 2.9 to 3.3 min each on 4 vCPUs (AMD EPYC).", "r²SCAN single point, 10 runs (24 atoms, 128 k-points, spin-polarised, light settings): 49 s to 6.8 min each on 16 vCPUs (AMD EPYC), summing to 19 min.", "r²SCAN single point with band energies (12 atoms, 726 k-points, bands at 164 k-points, spin-polarised): 30 s on 16 vCPUs (AMD EPYC).", "Together these used 7.4 vCPU-hours."]}}